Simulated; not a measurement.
{"property": "XPS core-level shifts at a defect", "host": "wurtzite AlN", "formula": "AlN", "space_group": "P6_3mc", "defect": "O on a site of N next to S on a site of N", "symbol": "O_N–S_N(0)", "charge": 0, "series": ["Core-level shifts of O in wurtzite AlN", "Core-level shifts of S in wurtzite AlN", "Core-level shifts of the host's atoms around a guest on a site of N next to S on a site of N in wurtzite AlN"], "method": "Every value is calculated by DFT, and not measured, in the plane-wave PAW program VASP 6.6.1. The cell has 160 sites, on a lattice from r²SCAN in our DFT code, with one mean-value k-point, a cutoff of 410 eV and the PAW files Al_GW, N, O and S_GW. The start is the lowest state of this charge in an earlier search of many sites, shapes and spins, in r²SCAN and HSE06. Its relaxation is in the meta-GGA r²SCAN, as a closed shell. That state's bonds, charges and core levels are used to choose at most three atoms, within 5.5 Å of the defect. On that structure, r²SCAN, the screened hybrid HSE06 and the GGA PBEsol give each one's binding energy as the difference of two total energies (ΔSCF), without and with a whole core hole. Its electron leaves the cell, the valence electrons relax, and the atoms and the other core electrons are held. The hole has no spin, and there is no spin–orbit coupling. Such an energy holds a constant of the PAW file, so only its shift is given, from a reference in the same supercell. Our own code aligns each cell with the perfect one by its far atoms' core levels, and takes out the potential of a charged defect's images, as Kumagai and Oba's point charges (Phys. Rev. B 89, 195205) in the crystal's calculated static permittivity. Bader charges are from critic2, with the smooth valence density summed in the whole density's basins, so they can differ from all-electron ones. The warm-ups start from neutral atoms' density, which in a charged cell draws a harmless warning from VASP's mixer (BRMIX).", "definitions": "A positive shift is to a higher binding energy. It's that between two peaks of one sample, with one Fermi level, in the limit of few defects. A defect that moves the Fermi level also moves all the peaks together, which isn't counted. A charged defect's own potential is counted, with no screening by free carriers or by a nearby defect of the other sign. The initial-state part is from the Kohn–Sham core level in the ground state, and the screening part is the rest, which is negative where the electrons screen the hole better than at the reference. The final state is the one that an SCF with a closed shell reached, and there are no satellites, widths or intensities. Few atoms lie beside a dilute defect, so a shift doesn't show that its peak could be seen. A small v is a vacancy.", "lab_check": "This method missed its lab check, whose mark was a mean miss of 25%. On 36 shifts of a host's atom with one or two known bonds changed, r²SCAN's mean miss was 0.63 eV, or 56% of the measured shifts' mean size (59% in HSE06 and 52% in PBEsol). Of the 34 that were measured at 0.3 eV or more, it gave 33 the right sign and 1 almost no shift, but it gave the smaller shift of Si–H in silicon the wrong sign. All are lines of O, C, Si, Ge or As, so no metal's line was checked, and none was measured at a lone defect in a bulk crystal. They are of the same bond at a surface, at an interface or in a film, where its strain, screening and charge differ. Our shift was too large in 13 of the 14 where our defect was charged (mostly O–H), and too small in 15 of the 22 where it was neutral. On 6 shifts between two forms of a guest, mostly in heavily doped or implanted samples, r²SCAN's mean miss was 2.55 eV (89%), with every sign right. Most of that miss is from two shifts in SiO₂ between forms of opposite charge, which it made about 2.5 times too large.", "known_error": "In our tests in r²SCAN, a cell about twice as large moved 35 shifts at 16 charged defects by a mean 0.02 eV (1.5% of their mean size) and at most 0.08, and 12 shifts at 6 neutral ones by a mean 0.04 eV (6%) and at most 0.15, at a deep defect in silicon. A cutoff of 600 eV with harder PAW files for the light elements moved 20 shifts by a mean 0.01 eV (0.7%). Like atoms' core levels in the perfect cells differ by up to 0.04 eV, and mostly by under 0.01, so a shift of under 0.1 eV means little. Searching 61 defects again, with three times the random moves, found a lower state at 7 of their 183 stable charges (4%).", "notes": ["In our tests on a few gas molecules, the frozen core of this PAW file for S made S 2p shifts about 6% larger than all-electron ΔSCF's in PySCF.", "In our tests on a few gas molecules, the frozen core of this PAW file for Al put two Al 2p shifts a mean 0.15 eV (12%) off all-electron ΔSCF's in PySCF."], "lines": [{"line": "O 1s", "atom": "O1", "which": "the defect's own O", "neighbours_in_r²SCAN": "3 Al at 1.76 to 1.88 Å", "against": "the line of O_N(+1) in the same crystal", "shift_eV": {"r²SCAN": -2.77, "HSE06": -2.78, "PBEsol": -2.59}, "agreement_between_methods": "The three methods agree on the sign. They span 0.19 eV, or 7% of their mean size.", "parts_in_r²SCAN_eV": {"initial_state": -2.72, "screening": -0.05}, "alignment_and_images_included_in_r²SCAN_eV": -0.33, "reference_sites_in_r²SCAN": [{"neighbours": "4 Al at 1.95 to 1.98 Å", "Bader_charge_e": -1.74}]}, {"line": "S 2p", "atom": "S2", "which": "the defect's own S", "neighbours_in_r²SCAN": "4 Al at 2.19 to 2.37 Å and 1 O at 2.71 Å", "against": "the line of S_N(+1) in the same crystal", "shift_eV": {"r²SCAN": -0.82, "HSE06": -0.82, "PBEsol": -0.78}, "agreement_between_methods": "The three methods agree on the sign. They span 0.04 eV, or 5% of their mean size.", "parts_in_r²SCAN_eV": {"initial_state": -0.78, "screening": -0.04}, "alignment_and_images_included_in_r²SCAN_eV": -0.4, "reference_sites_in_r²SCAN": [{"neighbours": "4 Al at 2.21 to 2.26 Å", "Bader_charge_e": -1.68}]}, {"line": "Al 2p", "atom": "Al5", "which": "the Al whose bonds the defect changes most, or one of several such, which is on or near a site of its own, 1.9 Å from the nearest part of the defect", "neighbours_in_r²SCAN": "1 O at 1.88 Å, 2 N at 1.93 to 1.94 Å, 1 S at 2.37 Å and 1 Al at 2.54 Å", "against": "the line of Al in the perfect crystal", "shift_eV": {"r²SCAN": -0.69, "HSE06": -0.64, "PBEsol": -0.58}, "agreement_between_methods": "The three methods agree on the sign. They span 0.11 eV, or 17% of their mean size.", "parts_in_r²SCAN_eV": {"initial_state": -0.3, "screening": -0.39}, "alignment_and_images_included_in_r²SCAN_eV": 0.08, "reference_sites_in_r²SCAN": [{"neighbours": "4 N at 1.89 to 1.90 Å", "Bader_charge_e": 2.4}]}], "structure_in_r²SCAN": {"shape": "One O lies 0.71 Å from a 4-fold site of N, with 3 Al at 1.76 to 1.88 Å. One S lies on a 4-fold site of N, with 4 Al at 2.19 to 2.37 Å and 1 O at 2.71 Å. Those two atoms are 2.71 Å apart. Of the host's other atoms, these have drawn together: Al–Al from 3.11 to 2.54 Å.", "largest_force_eV_per_Å": 0.03, "triplet_above_the_closed_shell_at_this_structure_and_k_point_eV": 1.92, "nearest_and_most_shifted_atoms": {"columns": "atom, x, y and z (Å from the defect's middle), and initial-state shift (eV; Al 2p, N 1s, O 1s and S 2p) from its own site in the perfect crystal, or for one of the defect's own atoms from its reference", "rows": ["O1 -1.318 -0.236 -0.196 -2.72", "S2 1.318 0.236 0.196 -0.78", "Al3 -1.685 0.107 -1.884 +0.04", "Al4 -1.687 -1.706 0.738 +0.20", "Al5 -0.740 1.189 0.893 -0.30", "Al6 3.154 1.206 0.880 +0.24", "Al7 1.371 -1.870 0.861 +0.29", "Al8 1.368 0.185 -2.042 +0.35", "N9 -1.744 -1.690 -2.400 -0.15", "N10 -0.160 -2.647 0.177 -0.03", "Al11 -3.273 1.251 0.971 -0.67", "N12 -0.195 1.103 -2.424 -0.05", "Al13 -0.190 -2.536 -1.730 +0.14", "N14 -3.278 -2.509 0.171 +0.11", "Al15 1.351 0.184 3.258 +0.08", "N16 -0.232 2.898 0.164 -0.18", "N17 -3.399 2.982 0.171 -0.41", "N18 -3.436 1.141 2.871 -0.48", "N19 1.374 0.181 -4.789 +0.28", "Al20 -4.916 0.182 3.337 -0.28"]}, "references": {"O_N(+1)": "One O lies on a 4-fold site of N, with 4 Al at 1.95 to 1.98 Å.", "S_N(+1)": "One S lies on a 4-fold site of N, with 4 Al at 2.21 to 2.26 Å."}, "primitive_cell_Å": ["3.1071 0.0000 0.0000", "-1.5536 2.6908 0.0000", "0.0000 0.0000 4.9789"], "supercell_matrix": [[-4, 0, 0], [1, -2, 2], [2, 5, 0]], "nearest_image_Å": 12.4}, "run_times": ["r²SCAN relaxation in VASP, with core levels and a triplet's single point, 3 runs (160 atoms): 326 to 496 s each on 16 vCPUs (AMD EPYC, Intel Xeon).", "r²SCAN relaxation of the perfect cell in VASP, with core levels (160 atoms): 205 s on 16 vCPUs (AMD EPYC).", "r²SCAN single point in VASP, and its Bader charges in critic2, 4 runs (160 atoms): 209 to 245 s each on 16 vCPUs (AMD EPYC).", "r²SCAN single points without a core hole and with each, in VASP, from a semilocal warm-up, 5 runs (160 atoms): 252 to 1,186 s each on 16 vCPUs (AMD EPYC, Intel Xeon).", "HSE06 single point without a core hole, in VASP, from a semilocal warm-up, 4 runs (160 atoms): 359 to 687 s each on 16 vCPUs (AMD EPYC, Intel Xeon).", "HSE06 single point with a core hole, in VASP, from a semilocal warm-up, 7 runs (160 atoms): 328 to 544 s each on 16 vCPUs (AMD EPYC, Intel Xeon).", "PBEsol single points without a core hole and with each, in VASP, from a semilocal warm-up, 5 runs (160 atoms): 89 to 305 s each on 16 vCPUs (AMD EPYC, Intel Xeon).", "PBEsol single point without a core hole, in VASP, from a semilocal warm-up (160 atoms): 59 s on 16 vCPUs (Intel Xeon)."]}